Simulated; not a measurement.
{"formula": "SrTiO3", "space_group": "Imma", "property": "Seebeck coefficient against doping and temperature", "of": {"carriers": "holes"}, "method": {"name": "Boltzmann equation at a constant relaxation time, on HSE06's bands with spin–orbit coupling, as our own script fitted them to its levels and r²SCAN's", "program": "The DFT code and BoltzTraP2 26.3.1"}, "notes": ["BoltzTraP2 interpolated the bands from 418 k-points that symmetry leaves distinct, and misses further points near the edges by about 1 meV.", "Each mass is that of one parabolic band with as many holes and the same conductivity or Seebeck coefficient.", "The values without an axis are for grains of all orientations side by side.", "While one sign of carrier conducts, the coefficient depends on how the relaxation time changes with energy, and not on its length. The second set of values has scattering in proportion to the density of states, which in doped crystals missed measurements by more, nearly always falling short, and sometimes had the wrong sign.", "Doping only moves the Fermi level in the static crystal's bands, which is crude at 10²¹ per cm³. Phonon drag and polarons are left out, and whether the crystal can be so doped or so heated isn't calculated.", "The remaining notes are on the crystal's structure and ground state.", "The gap in r²SCAN is typically 20 to 30% too narrow, by our tests."], "caution": "Some of these results are doubtful; see the notes after them.", "values": {"net_doping_per_cm3": [1e+18, 1e+19, 1e+20, 1e+21], "seebeck_coefficient_microvolt_per_K": {"300 K": [721, 524, 331, 155], "600 K": [808, 610, 412, 218], "900 K": [847, 649, 450, 253]}, "seebeck_coefficient_with_scattering_by_density_of_states_microvolt_per_K": {"300 K": [611, 414, 230, 119], "600 K": [760, 562, 367, 193], "900 K": [819, 621, 424, 234]}, "seebeck_coefficient_by_axis_microvolt_per_K": {"a": {"300 K": [704, 506, 315, 147], "600 K": [800, 602, 404, 212], "900 K": [840, 642, 444, 248]}, "b": {"300 K": [778, 580, 379, 174], "600 K": [828, 630, 431, 231], "900 K": [860, 662, 464, 265]}, "c": {"300 K": [708, 510, 318, 149], "600 K": [802, 603, 406, 213], "900 K": [841, 643, 445, 248]}}, "conductivity_over_relaxation_time_1e18_per_ohm_m_s": {"300 K": [0.016, 0.16, 1.6, 15], "600 K": [0.015, 0.15, 1.5, 15], "900 K": [0.015, 0.14, 1.4, 14]}, "conductivity_over_relaxation_time_by_axis_1e18_per_ohm_m_s": {"a": {"300 K": [0.019, 0.19, 1.8, 16], "600 K": [0.016, 0.16, 1.6, 15], "900 K": [0.015, 0.15, 1.5, 15]}, "b": {"300 K": [0.01, 0.1, 1.1, 13], "600 K": [0.013, 0.13, 1.3, 13], "900 K": [0.013, 0.13, 1.3, 13]}, "c": {"300 K": [0.018, 0.18, 1.8, 16], "600 K": [0.016, 0.16, 1.6, 15], "900 K": [0.015, 0.15, 1.5, 15]}}, "fermi_level_below_the_valence_band_top_eV": {"300 K": [-0.14, -0.08, -0.02, 0.06], "600 K": [-0.35, -0.23, -0.11, 0.03], "900 K": [-0.57, -0.39, -0.21, -0.02]}, "conductivity_mass_in_electron_masses": {"300 K": [1.8, 1.8, 1.8, 1.9], "600 K": [1.9, 1.9, 1.9, 1.9], "900 K": [1.9, 1.9, 1.9, 2.0]}, "seebeck_mass_in_electron_masses": {"300 K": [5.8, 5.9, 6.0, 6.4], "600 K": [5.7, 5.7, 5.7, 5.6], "900 K": [5.1, 5.1, 5.1, 5.0]}, "highest_power_factor_over_relaxation_time_1e10_W_per_m_K2_s": {"300 K": 36, "600 K": 70, "900 K": 92}, "doping_at_that_power_factor_per_cm3": {"300 K": 1e+21, "600 K": 1e+21, "900 K": 1e+21}, "seebeck_coefficient_at_that_power_factor_microvolt_per_K": {"300 K": 155, "600 K": 218, "900 K": 253}, "gap_of_these_bands_eV": 3.37}, "structure": {"cell": {"a": 5.522, "b": 7.805, "c": 5.53}, "sites": [["Sr", "4e", 0, 0.25, 0.5003], ["Ti", "4a", 0, 0, 0], ["O", "4e", 0, 0.25, 0.0228], ["O", "8g", 0.25, 0.5115, 0.25]], "relaxed_in": "r²SCAN", "starting_structure": "a calculated one from the Open Quantum Materials Database"}, "ground_state": {"method": "r²SCAN", "program": "dft", "energy_above_hull_meV_per_atom": 0, "magnetic_order": "none"}, "notes_on_the_results": {"notes": ["The bands are r²SCAN's, corrected by a fit to HSE06's own levels at 49 k-points. Near the edges the fit misses a point that is left out of it by about 1 meV, on average.", "The bands have a gap of 3.37 eV, against a gap of 2.29 eV in r²SCAN with spin–orbit coupling.", "Within 0.3 eV of their top, the valence bands have maxima at Γ (one valley), at Γ (one valley, 0.03 eV lower) and at Γ (one valley, 0.05 eV lower).", "The highest power factor is sought among the dopings of 10¹⁷ to 10²¹ per cm³ that give the coefficient the carriers' own sign, and leave the Fermi level within 0.5 eV of the gap. At 300, 600 and 900 K it is still rising at one of those limits.", "The remaining notes are on the crystal's structure and ground state.", "The crystal's relaxation began in space group Pnma with 20 atoms in the primitive cell, and ended within 0.03 Å of the higher symmetry of space group Imma."], "on_the_method": {"known_error": "In our only tests with gaps over 1 eV in r²SCAN, on three oxides and TiCoSb, whose gaps reach 2.2 eV, it fell short of all 14 measured coefficients, typically by a third."}}, "run_times": {"this_property": ["r²SCAN+SOC single point with band energies, 5 runs (10 atoms, 4×4×4 k-mesh): from 10 s (bands at 58 k-points) to 22 s (bands at 94 k-points) on 16 vCPUs (AMD EPYC), summing to 85 s.", "r²SCAN+SOC single point with band energies, 2 runs (10 atoms, 4×4×4 k-mesh): 24 s (bands at 13 k-points) and 54 s (bands at 7 k-points) on 4 vCPUs.", "Gaussian-process model of a hybrid's correction to the bands, 3 runs: 2 s each on 4 vCPUs (AMD EPYC), summing to 6 s.", "HSE06+SOC single point with band energies, 2 runs (10 atoms, 48 k-points, light settings): 61 s (bands at 20 k-points) and 74 s (bands at 16 k-points) on 16 vCPUs (AMD EPYC).", "BoltzTraP2, band interpolation and Boltzmann transport (10 atoms, 10 bands, 418 irreducible k-points): 7 s on 4 vCPUs (AMD EPYC).", "BoltzTraP2, band interpolation and search for valleys (10 atoms, 10 bands, 418 irreducible k-points): 4 s on 4 vCPUs (AMD EPYC).", "Together these used 65 vCPU-minutes."]}}